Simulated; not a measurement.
{"formula": "Y6PtAg5", "space_group": "Cmmm", "property": "optical response and colour of a metal", "method": {"name": "r²SCAN", "program": "dft", "known_error": "In our tests on 21 metals, its reflectance near 633 nm missed the measured one by 4 percentage points in the median, but by 19 to 28 in copper, TiN and AuAl₂, and in an earlier test by 38 in VN."}, "notes": ["The spectrum is that of independent particles, without local fields or spin–orbit coupling. The free electrons' damping isn't calculated, but taken as 0.1 eV. The transitions between bands are smeared by 0.1 eV, and their lifetimes, which would smooth peaks and dips, are left out.", "A reflectance is a flat surface's at normal incidence, and the colour is that of its mirror reflection in daylight. They and ε are means over polarisations. The film is free-standing and has that mean ε, and the sunlight is AM1.5G. The sphere is far smaller than the wavelength, and a value for a range is a mean over photon energy.", "r²SCAN puts the filled d bands of Ag too high, so any transitions from them begin too low, in a true metal by some tenths of an eV.", "The lowest plasmon is taken as the first energy at which ε₁ rises through zero with an ε₂ under 2, or under 5 if that zero is sharp. The strongest peak of energy loss can lie far higher. Over 8 eV ε₁ often grazes zero, so the plasmon can be many eV wide, and another zero could have counted. Its energy hasn't been tested against measurement."], "structure": {"cell": {"a": 5.073, "b": 15.251, "c": 7.223}, "sites": [["Y", "4k", 0, 0, 0.2393], ["Y", "8n", 0, 0.3387, 0.246], ["Pt", "2b", 0.5, 0, 0], ["Ag", "2c", 0.5, 0, 0.5], ["Ag", "4i", 0, 0.1753, 0], ["Ag", "4j", 0, 0.1664, 0.5]], "relaxed_in": "r²SCAN", "starting_structure": "a calculated one from the Alexandria database"}, "values": {"unscreened_plasma_energy_of_free_electrons_eV": 4.32, "least_unscreened_plasma_energy_over_polarisations_eV": 4.17, "polarisation_of_plasmon_and_onset": "none, as they are those of the mean ε", "lowest_plasmon_eV": 11.56, "interband_onset_eV": null, "reflectance_percent": {"450 nm": 33, "550 nm": 40, "633 nm": 52, "650 nm": 55}, "permittivity_at_633_nm": {"ε1": -3.8, "ε2": 6.0}, "interband_ε2": {"0.5 eV": 70, "0.75 eV": 48, "1 eV": 22, "1.25 eV": 12, "1.5 eV": 6.9, "2 eV": 5.9, "3 eV": 5.1, "5 eV": 6.7}, "plasmonic_quality_−ε1/ε2_at_633_nm": 0.63, "colour_CIELAB": {"L*": 71, "a*": 4, "b*": 11, "C*": 12}, "sunlight_absorbed_by_an_opaque_piece_percent": 38, "daylight_through_a_10_nm_film_percent": 53, "width_of_hyperbolic_range_eV": 0.0, "absorption_of_a_small_sphere_in_water_um2_per_um3": {"400 to 700 nm": 34, "700 to 1350 nm": 6.9}, "mean_interband_ε2_from_800_to_2500_nm": 28}, "ground_state": {"method": "r²SCAN", "program": "dft", "energy_above_hull_meV_per_atom": 5, "magnetic_order": "none"}, "notes_on_the_results": {"notes": ["The free electrons' plasma energy is 4.32 eV (4.3 along a, 4.2 along b and 4.5 along c). The mean ε₁ first rises through zero at 2.74 eV, but with an ε₂ of 5.7 that is too damped to count as a plasmon. The lowest zero that is sharp, or has little loss, is the plasmon at 11.56 eV.", "Up to 8 eV, the mean ε₂ of the transitions between bands has a local peak of 8.6 at 4.4 eV. It is already over 1 at 0.3 eV, the lowest energy that is looked at, so no onset is given. A clear window, in which it stays under 1 just above the plasmon, is looked for only where the plasmon lies under 5 eV.", "Between 0.5 and 5 eV, a small sphere of it in water absorbs with its most prominent peak at 2.71 eV, where its cross-section for each volume is 37 μm² per μm³ and ε is −0.31 + 5.6i for the polarisation that absorbs most. By 5 eV that cross-section has risen further, to 61. The sphere's plasmon needs ε₁ near −3.5 and a small ε₂.", "From 4.58 eV to 5.09 eV, ε₁ is negative for one polarisation and positive for another, and that is the widest of several such stretches. But to count as hyperbolic it has to be larger in size than ε₂ in both, and no such range is 0.05 eV wide. Within that stretch it comes nearest at 4.92 eV, where ε is −0.39 + 7.1i along a, 0.22 + 6.6i along b and 0.44 + 6.8i along c."]}, "run_times": {"this_property": ["r²SCAN single point with independent-particle optics (12 atoms, 216 k-points, 108-point k-mesh for the optics, 205 bands, k·p interpolation between the k-points): 3.8 min on 4 vCPUs (Intel Xeon)."]}}